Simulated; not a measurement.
{"formula": "Cu4SnSb", "space_group": "F-43m", "property": "electric field gradients and quadrupole couplings", "method": {"name": "r²SCAN", "program": "dft", "known_error": "In our tests on 74 crystals, 83 quadrupole couplings of various elements lay typically 10% from the measured ones, and within 25% four times in five, though small ones can be far off."}, "notes": ["The gradients are for atoms at rest. Vzz is the tensor's principal value of largest size. A coupling is the size of eQVzz/h, for the isotope's tabulated quadrupole moment Q (Stone, IAEA, INDC(NDS)-0833, 2021).", "Spin–orbit coupling is left out, which can move the gradients at and beside Sn and Sb. In our tests it moved some heavy elements' by next to nothing, and Bi's in Bi₂Se₃ by over half."], "values": {"sites": {"Cu": {"Vzz_1e21_V_per_m2": -6.42, "asymmetry": 0.0, "Vzz_axis": "along ⟨111⟩", "isotope": "63Cu", "quadrupole_coupling_size_MHz": 34.2, "highest_NQR_line_MHz": 17.1}, "Sn": {"Vzz_1e21_V_per_m2": 0.0}, "Sb": {"Vzz_1e21_V_per_m2": 0.0}}}, "structure": {"cell": {"a": 7.209}, "sites": [["Cu", "16e", 0.6251, 0.6251, 0.6251], ["Sn", "4a", 0, 0, 0], ["Sb", "4c", 0.25, 0.25, 0.25]], "relaxed_in": "r²SCAN", "starting_structure": "a calculated one from the Alexandria database"}, "ground_state": {"method": "r²SCAN", "program": "dft", "energy_above_hull_meV_per_atom": 167, "magnetic_order": "none"}, "notes_on_the_results": {"notes": ["Among the atoms of Cu, Vzz lies along 4 different directions.", "By Löwdin's projections, Cu's d orbitals hold 9.78 electrons, and dxy + dx²−y² − (dxz + dyz)/2 − dz² is 0.00, with z along the axis of Vzz. These counts move charge from anions to cations, so they compare only between sites with like neighbours, and to about 0.03 electron. A positive imbalance makes Vzz more positive, but uneven p orbitals, which aren't counted, often outweigh it."]}, "run_times": {"this_property": ["r²SCAN single point with electric field gradients, 2 runs (6 atoms): 25 s (2,000 k-points) and 44 s (16×16×16 k-mesh) on 4 vCPUs (Intel Xeon).", "r²SCAN single point (6 atoms, 1,024 k-points): 20 s on 4 vCPUs (Intel Xeon).", "Together these used 5.9 vCPU-minutes."]}}